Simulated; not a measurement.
{"material": "amorphous Hf₅₁Al₃₄La₁₅ oxide", "nominal_atomic_percent": {"Al": 12.34, "Hf": 18.51, "La": 5.44, "O": 63.7}, "how_its_cells_were_made": "The learned potential PET-MAD-S 1.6 cooled 6 melts of about 101 atoms (starting temperature 4200 to 4500 K) at 92 to 98 K/ps, with its pressure corrected to DFT's, to 45% of their starting temperature, and then to 300 K in a few ps. VASP, in r²SCAN+rVV10 without spin, then relaxed each glass's atoms and volume at 0 K. Springs kept the hot anions from pairing. So fast a quench leaves more disorder than a real glass has, and the composition may really crystallise or unmix.", "cell": "Number 2 of 6. One cell's values scatter about the glass's.", "atoms_in_the_cell": {"Al": 13, "Hf": 19, "La": 5, "O": 65}, "structure": {"method": "A learned potential's quench, last relaxed in r²SCAN+rVV10 by our DFT code.", "cubic_cell_side_angstrom": 10.944, "positions_angstrom": {"Al": [[9.86, 2.5, 3.3], [5.04, 6.21, 2.86], [9.01, 2.85, 0.47], [5.64, 4.55, 8.98], [6.56, 7.95, 10.26], [5.79, 4.98, 5.56], [1.47, 0.03, 0.98], [10.75, 6.79, 3.43], [0.49, 8.19, 0.77], [4.79, 0.5, 4.17], [3.77, 4.12, 0.39], [4.18, 1.27, 1.29], [7.06, 0.32, 10.49]], "Hf": [[6.29, 9.37, 1.87], [5.45, 7.13, 7.53], [0.63, 4.73, 1.09], [10.34, 10.5, 9.41], [3.61, 3.38, 6.66], [10.0, 10.12, 3.18], [3.3, 7.4, 0.87], [9.71, 0.36, 6.27], [6.97, 2.28, 5.02], [2.2, 10.92, 7.02], [6.64, 3.0, 1.96], [1.86, 1.35, 4.09], [0.08, 8.12, 6.5], [2.27, 6.1, 8.56], [6.08, 10.43, 7.32], [7.97, 5.99, 1.84], [8.78, 5.39, 6.1], [8.57, 2.6, 8.43], [1.14, 4.57, 4.94]], "La": [[7.61, 8.39, 4.93], [3.58, 8.35, 4.98], [9.67, 6.17, 9.55], [1.26, 2.38, 9.52], [3.89, 10.01, 9.82]], "O": [[3.52, 1.11, 2.88], [5.62, 8.71, 6.16], [0.1, 0.62, 0.04], [0.69, 6.8, 5.0], [0.51, 2.86, 3.88], [4.0, 10.23, 7.57], [10.33, 9.76, 7.53], [8.18, 2.95, 3.36], [2.14, 4.74, 6.89], [5.41, 0.1, 0.87], [6.5, 7.39, 2.64], [4.68, 5.94, 4.58], [0.77, 0.68, 5.67], [2.63, 3.11, 4.96], [6.0, 1.61, 3.32], [3.15, 7.44, 9.76], [1.96, 9.26, 0.79], [2.83, 0.87, 0.23], [9.02, 6.41, 3.68], [0.79, 5.34, 3.02], [10.36, 4.31, 5.65], [1.4, 6.69, 0.84], [6.1, 6.25, 9.29], [9.17, 7.27, 6.62], [3.26, 0.19, 5.14], [6.29, 4.89, 2.62], [10.43, 1.41, 7.98], [3.94, 4.37, 9.59], [7.79, 6.99, 0.14], [7.38, 4.23, 5.34], [5.2, 3.24, 5.4], [7.72, 1.64, 0.7], [4.13, 5.59, 1.29], [8.13, 9.65, 2.78], [5.07, 4.85, 7.29], [10.42, 8.68, 10.39], [9.82, 3.2, 9.94], [8.52, 0.59, 9.39], [5.13, 8.3, 0.41], [2.8, 1.93, 7.7], [2.18, 3.51, 0.75], [8.33, 1.92, 6.51], [9.9, 5.86, 1.0], [1.52, 10.71, 8.92], [3.76, 7.6, 2.79], [5.77, 0.74, 5.73], [9.51, 0.92, 4.13], [7.93, 10.22, 6.44], [6.8, 6.41, 6.18], [10.81, 8.29, 2.44], [6.78, 3.24, 9.01], [5.31, 9.85, 3.58], [7.9, 4.18, 0.83], [1.78, 9.11, 6.22], [7.31, 9.56, 0.03], [0.85, 0.18, 2.64], [4.86, 2.86, 0.95], [0.6, 7.04, 8.11], [8.85, 4.64, 7.91], [3.53, 7.07, 7.16], [10.29, 3.04, 1.64], [10.04, 9.34, 4.94], [5.88, 0.38, 9.13], [6.11, 8.69, 8.69], [0.94, 4.98, 9.83]]}}, "density": {"method": "The volume that VASP's r²SCAN+rVV10 gave after the learned potential's quench.", "known_error": "It was 4% from the measured density (root mean square) in 45 oxide glasses and dense films.", "g_per_cm3": 6.94}, "thermal_conductivity": {"method": "Calculated by the harmonic theory of Allen and Feldman, in r²SCAN+rVV10 without spin, by our plane-wave PAW DFT code. That relaxed the cell's atoms again at its volume, to 0.003 eV/Å, and found its force constants by perturbation theory, at 500 eV and Γ. They were interpolated to 4×4×4 wavevectors, with the long-ranged forces of the Born charges. A mode's diffusivity sums its couplings to the others by the heat flux, and we gave that sum's delta function a Gaussian's standard deviation of 1.2 meV, which is four spacings of the lower half of the modes. The modes have Bose–Einstein statistics, and the structure is frozen at every temperature. Anharmonicity, the long free paths of sound waves, any electrons' heat and a film's interfaces are left out.", "known_error": "It usually reads low, and it failed its check on films. For about 55 bulk oxide glasses at room temperature, it gave a median 0.8 of the measured value, and 0.65 to 1.1 for eight in ten. About a quarter of those were measured as diffusivities, which we multiplied by our own heat capacities. For 19 oxide and nitride films the median was 0.8 too, but that range was 0.5 to 1.6, and it predicted the changes between one laboratory's films no better than assuming none. In–Zn and In–Ga–Zn oxides read 0.45 to 0.75, and no oxide of Hf or Zr could be checked. Other temperatures are nearly unchecked, and the cold values can be much lower still, as Si₃N₄'s was at 100 K.", "at_300_k_w_per_m_k": 0.792, "along_x_y_and_z_at_300_k_w_per_m_k": [0.797, 0.786, 0.793], "by_temperature_w_per_m_k": {"100 K": 0.376, "150 K": 0.528, "200 K": 0.643, "250 K": 0.729, "300 K": 0.792, "400 K": 0.873, "500 K": 0.92, "600 K": 0.948}}, "dielectric_response": {"method": "Perturbation theory in r²SCAN+rVV10 by our DFT code, on a shifted 2×2×2 mesh, with the ions' part from the harmonic modes at Γ. One soft mode can dominate that part in a cell.", "known_error": "These weren't themselves checked against measurements. In 356 oxide cells both constants were a median 2% above those of a method in VASP, whose static constant erred by about 25% against measured oxides. That one was 1.6 to 1.8 times too high for five of nine films with much La or Zr, and only 0.4 to 0.6 of the four highest measured constants, those of Nb₂O₅, SrTa₂O₆, LaLuO₃ and a bismuth borate.", "electronic_dielectric_constant": 3.76, "static_dielectric_constant": 15.4, "mean_born_charges_e": {"Al": 2.88, "Hf": 4.83, "La": 4.11, "O": -2.31}}, "run_times": ["r²SCAN+rVV10 relaxation, perturbation theory with a field and Allen–Feldman sums in our DFT code (102 atoms): 603 s on 16 vCPUs (AMD EPYC)."]}